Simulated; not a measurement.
{"formula": "Cs2CeNi3S6", "space_group": "Fmmm", "property": "relaxed structure and formation energy", "method": {"name": "r²SCAN+rVV10", "program": "dft", "known_error": "On compounds with a large volume per atom in our tests, it missed measured formation enthalpies by 0.06 eV per atom and volumes by 1.7% on average. Its competing phases and elements may have used any of our builds. Put on one zero, their energies agreed within 0.13 meV per atom in nine of ten, but about one magnetic run in fifty ended in another state."}, "notes": ["A learned potential took the relaxation's first steps, and DFT finished it. No distortion of lower symmetry was looked for, except any that an order of spins or orbitals brings, so the crystal may be unstable against one.", "The hull is built from a list of measured and predicted phases of these elements, in the same method. Most of those were relaxed by a learned potential and then loosely by DFT, which in a few left the potential's cell as it was.", "In our tests the cohesive energies of 22 transition metals missed by 0.4 eV per atom on average, and a compound carries its elements' errors in proportion.", "A label such as Cs1 counts that element's sites, in the structure's order.", "Our list of phases has no other structure of this formula, so none was compared.", "r²SCAN leaves the 4f electron of trivalent Ce at the Fermi level, which can make an insulator a metal. A partly filled 4f shell has several states in r²SCAN, and a calculation can end in one that is up to 0.1 eV per atom above the lowest."], "caution": "Some of these results are doubtful; see the notes after them.", "structure": {"cell": {"a": 9.515, "b": 14.955, "c": 16.593}, "sites": [["Cs", "8f", 0.25, 0.25, 0.25], ["Cs", "8h", 0, 0.2145, 0], ["Ce", "8i", 0, 0, 0.3324], ["Ni", "8g", 0.3101, 0, 0], ["Ni", "16n", 0.1548, 0, 0.151], ["S", "16m", 0, 0.0996, 0.1915], ["S", "32p", 0.2055, 0.1008, 0.4042]], "relaxed_in": "r²SCAN+rVV10", "before_relaxation": {"source": "a guess, made by putting other elements into another crystal's structure, and relaxing or resizing it with learned potentials", "space_group": "Fmmm", "cell": {"a": 9.657, "b": 15.321, "c": 16.736}, "sites": [["Cs", "8f", 0.25, 0.25, 0.25], ["Cs", "8h", 0, 0.2103, 0], ["Ce", "8i", 0, 0, 0.334], ["Ni", "8g", 0.3061, 0, 0], ["Ni", "16n", 0.1538, 0, 0.1525], ["S", "16m", 0, 0.0968, 0.1936], ["S", "32p", 0.2079, 0.0975, 0.4037]]}}, "values": {"formation_energy_eV_per_atom": -1.195, "energy_above_hull_meV_per_atom": 10, "cohesive_energy_eV_per_atom": 4.45, "band_gap_eV": 0.68, "gap_is_direct": false, "least_direct_gap_eV": 0.72, "density_g_per_cm3": 4.36, "volume_Å3_per_atom": 24.59, "magnetic_order": "none", "dimensions_of_bonding": 3, "is_polar": false, "nearest_neighbours_Å": {"Ni–S": 2.2, "Ce–S": 2.74, "Cs–S": 3.41}, "neighbours": {"Cs1": "8 S (4 at 3.41 and 4 at 3.42 Å)", "Cs2": "10 S (2 at 3.61, 4 at 3.64 and 4 at 3.74 Å)", "Ce": "6 S (4 at 2.74 and 2 at 2.77 Å) and 6 Ni (2 at 3.30, 2 at 3.32 and 2 at 3.35 Å) [distorted CeS₆ trigonal prism]", "Ni1 and Ni2": "4 S at 2.20 to 2.21 Å, 2 Ni at 2.91 to 2.95 Å and 2 Ce at 3.30 to 3.35 Å [NiS₄ square, angles 85 to 94°]", "S1 and S2": "2 Ni at 2.20 to 2.21 Å (83 to 84° apart), 1 Ce at 2.74 to 2.77 Å and 3 Cs at 3.41 to 3.74 Å"}, "lowest_mixture_of_other_formulas": [{"formula": "Cs2Ni3S4", "space_group": "Fmmm", "share_of_atoms": 0.716, "formation_energy_eV_per_atom": -0.908, "structure_is_from": "the Materials Project"}, {"formula": "Ce3S5", "space_group": "Pnma", "share_of_atoms": 0.182, "formation_energy_eV_per_atom": -2.321, "structure_is_by_analogy": true}, {"formula": "CsCe2S6", "space_group": "Amm2", "share_of_atoms": 0.068, "formation_energy_eV_per_atom": -1.72, "structure_is_by_analogy": true}, {"formula": "NiS2", "space_group": "Pa-3", "share_of_atoms": 0.034, "formation_energy_eV_per_atom": -0.46, "structure_is_from": "the Materials Project"}], "energy_above_that_mixture_meV_per_atom": 10}, "notes_on_the_results": {"notes": ["With a gap as narrow as this crystal's, r²SCAN+rVV10 can put the wrong valley lowest, as it does in Ge.", "Through its 6 S, Ce shares edges with 6 Ni. Through its 4 S, each Ni shares edges with 2 Ce and 2 Ni. That count leaves out Cs.", "The formation energy is relative to bcc Cs, fcc Ce, ferromagnetic fcc Ni and orthorhombic S₈.", "The relaxed crystal is itself among the listed phases, one built by analogy with a form of Cs₂Pd₃US₆.", "No lower state came from starting with parallel spins.", "The band gap is indirect, from a point near k = (0.67, 0, 0) to Γ. The least direct gap lies at a point near k = (0.34, 0, 1). Here k is in the reciprocal axes of the conventional cell.", "At its size, the gap in r²SCAN+rVV10 is typically 20 to 40% too narrow, by our tests, and can be under half the real one.", "Its Ce comes out tetravalent, with no moment, which is doubtful in a compound without N, O, F or Cl: in our tests Ce was trivalent in all 30 such compounds that had a gap and a measured structure, though most of their formulas ask for that. So the real crystal, if it exists, may have moments on Ce, and then a narrower gap or none, whatever the method's usual error."]}, "run_times": {"relaxation_and_ground_state": ["The learned potential PET-OMat, first guess at the structure, which DFT may not use (24 atoms): 8 s on 4 vCPUs (Intel Xeon).", "r²SCAN+rVV10 single point, 2 runs (24 atoms): 29 s (32 k-points, light settings) and 55 s (16 k-points, spin-polarised) on 4 vCPUs (Intel Xeon).", "r²SCAN+rVV10 single point, 3 runs (24 atoms): from 18 s (32 k-points, spin-polarised, light settings) to 40 s (128 k-points) on 16 vCPUs (Intel Xeon), summing to 76 s.", "r²SCAN+rVV10 relaxation (24 atoms, 32 k-points, 5 steps): 27 s on 16 vCPUs (Intel Xeon).", "r²SCAN+rVV10 single point with band energies, 2 runs (24 atoms, 45 k-points): 32 s (bands at 16 k-points) and 51 s (bands at 47 k-points) on 16 vCPUs (Intel Xeon).", "Together these used 56 vCPU-minutes."]}}